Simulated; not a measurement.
{"formula": "Hf2NbMn", "space_group": "P4/mmm", "property": "magnetocrystalline anisotropy and orbital moments", "method": {"name": "r²SCAN with spin–orbit coupling, in the projected form, by second variation, summed by tetrahedra", "program": "dft", "known_error": "On 20 ferromagnetic metals in our tests, given their measured structures and orders, it had the measured easy direction for 16 and the anisotropy constant within a factor of two for 10, but another order can reverse its sign. r²SCAN has no unique form for spins that can tilt. On 60 random magnets with small cells, in the DFT code but with smearing, older PAW data and coarser k-meshes, the spin–orbit part in its multicollinear form, which we trust less, differed from the projected form's by a median of 21%, and had the other sign for 6. In the projected form, second variation came within 10% of self-consistent runs for 56 of the 58 of those that had both."}, "notes": ["With so heavy an element, second variation can be a third off a self-consistent result.", "The anisotropy is for 0 K, and includes the dipolar energy. We haven't tested the orbital moments against measurements.", "The remaining notes are on the crystal's structure and ground state.", "A non-collinear magnetic order, of which none was calculated, may be lower.", "r²SCAN can give a metal moments that are too large, or that the real one lacks, and can choose the wrong order."], "values": {"anisotropy_constant_MJ_per_m3": -3.5, "anisotropy_energy_meV_per_magnetic_atom": -1.7, "easy_plane_at_right_angles_to": "c", "direction_is_clear_of_the_k_point_error": true, "orbital_moments_μB": {"spins along c": {"Hf": -0.013, "Mn": -0.026}, "spins along a": {"Hf": -0.037, "Mn": -0.054}}}, "structure": {"cell": {"a": 3.429, "c": 6.504}, "sites": [["Hf", "2g", 0, 0, 0.252], ["Nb", "1c", 0.5, 0.5, 0], ["Mn", "1d", 0.5, 0.5, 0.5]], "relaxed_in": "r²SCAN", "starting_structure": "a calculated one from the Alexandria database"}, "ground_state": {"method": "r²SCAN", "program": "dft", "energy_above_hull_meV_per_atom": 108, "magnetic_order": "antiferromagnetic"}, "notes_on_the_results": {"notes": ["In the calculated order, spins are parallel out to 4.85 Å, and opposed in all of the Mn–Mn pairs at 6.50 Å and in none at 6.86 Å. The real crystal's pattern can be another.", "Spin–orbit coupling is added to the collinear state by second variation. In r²SCAN the spin moments within atomic spheres are Hf ±0.20, Mn ±3.68 μB.", "The spins lie in the plane at right angles to c. Along c they cost 1.67 meV per magnetic atom more, so K = −3.50 MJ/m³, to within about 0.22 from the k-points and how they are summed.", "In meV per magnetic atom, the energy along a less that along c is made of −1.40 from spin–orbit coupling in second variation with smearing, −0.18 from removing the smearing and −0.08 from the dipolar fields between the atoms (without a sample's shape). Half the change in each element's spin–orbit energy is Hf −0.81, Nb −0.42, Mn −0.11. That splits what two elements cause together equally between them, and would add up to the first part if second order were exact.", "Orbital moments are means over a site's atoms, projected on orthogonalised (Löwdin) atomic orbitals, in second variation, and positive where parallel to the atom's spin.", "The dipolar part is summed over the spin density of the run without spin–orbit coupling. It leaves out each atom's field on itself, taking an atom to be all the points that lie nearest to it.", "In its projected form, r²SCAN sees the spin density only along the direction that is being tested, so a tilt of the spins away from that direction has no exchange field.", "The finest k-mesh has 9,801 points. The directions' energies are summed on it by tetrahedra, which have no smearing but converge more slowly with the k-mesh. The density, the spin and orbital moments and the elements' shares have a Gaussian smearing of 0.1 eV. The PAW data and the cutoff, of 528 eV, are the defaults of the DFT code."]}, "run_times": {"this_property": ["r²SCAN single point (8 atoms, 363 k-points, spin-polarised): 36 s on 4 vCPUs (Intel Xeon).", "NumPy and SciPy, dipolar sum over the spin density: 5 s on 4 vCPUs (Intel Xeon).", "r²SCAN single point with force-theorem magnetic anisotropy, continued from the converged state, 2 runs (8 atoms, 363 k-points, spin-polarised): 7.4 min (2,904-point k-mesh for the non-self-consistent bands) and 14 min (9,801-point k-mesh for the non-self-consistent bands) on 4 vCPUs (Intel Xeon).", "Together these used 89 vCPU-minutes."]}}